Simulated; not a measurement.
{"material": "Zn on 3C-SiC(110)", "family": "contacts to silicon carbide", "design": {"semiconductor": "3C-SiC", "face": "(110)", "contact": "Zn"}, "name": "Zn on 3C-SiC(110)", "semiconductor": "3C-SiC", "semiconductor_face": "(110)", "contact": "Zn", "contact_structure": "hcp", "contact_space_group": "P6_3/mmc", "spin": "none, so any magnetic order is left out", "terminating_element": null, "segregated_element": null, "method": "Periodic cells of alternating semiconductor and contact, each with two interfaces and its own orientation of the contact, which takes the strain. The learned potential PET-MAD chose each cell's endings and arrangement. Our DFT code then relaxed all but the semiconductor's middle in r²SCAN (PAW, 480 eV). A barrier joins r²SCAN's Fermi level to the bulk's HSE06 band edges through the electrostatic potential in that middle, with spin–orbit coupling in the valence edge. It and the interface energy are means of the cell's two interfaces. The interface energy is against the bulk semiconductor and the strained contact, whose strain energy is the learned potential's, at the chemical potentials given, which are in the middle of any range that is left free, and against the pure element for any added atoms. That with no reservoir has each cell at the potentials that favour it least, of those that the two crystals allow. A relaxation has settled once its forces are under 0.12 eV/Å and the next step promises under 0.03 eV, or once they are under 0.35 eV/Å and two steps have gained under 0.03 eV.", "check_against_measurements": {"summary": "This method failed its comparison with measurements on such contacts. Against 8 published barriers of cleanly laid or reacted contacts on bare 6H-SiC, it was 0.39 eV off (root mean square), and 0.18 eV too high on average. Seven more, on oxygen-covered 3C-SiC, were 0.71 eV too low. Over all 15, the difference between two contacts was 0.51 eV off, which is worse than the 0.41 eV of predicting none, and had the right sign in only 12 of 23 pairs that differ by 0.2 eV or more. Most compounds, and interface energies, are unchecked. The calculated gaps are 0.11 to 0.14 eV under the measured ones in Hara's thesis (Kyoto University). So these values are this method's, and aren't known to be a real contact's.", "properties": {}}, "notes": ["every interface is clean and at 0 K; the search lets the outer 3 to 4 Å of each crystal mix, which for a reactive metal can take up most or all of the contact, as that may be only 11 Å thick", "the search is short and can miss the lowest arrangement, and the barriers have no image lowering or band bending", "the k-mesh is shifted to leave out the zone's centre, so states at a band's very edge aren't sampled; a negative barrier means that the Fermi level lies in the band, and its size is rough", "VASP supplied the band edges' small steps from the k-mesh to the true extrema, and the spin–orbit shift"], "caution": "Some of these results are doubtful; see the notes after them.", "electron_barrier_eV": 0.78, "hole_barrier_eV": 1.44, "hse06_band_gap_eV": 2.22, "interface_energy_J_per_m2": 2.02, "interface_energy_with_no_reservoir_J_per_m2": 2.02, "values_are": "means over the cells", "cells_without_a_result": 0, "barrier_standard_error_eV": 0.19, "barrier_standard_error_is": "from the 0.27 eV by which such a contact's cells usually scatter", "chemical_potentials_against_the_elements_eV": {"Si": -0.36, "C": -0.36, "Zn": 0.0}, "cells": [{"contact_face": "(0001)", "contact_strains_percent": [-2.4, -4.4], "area_angstrom2": 67.0, "formula": "C65Si65Zn65", "electron_barrier_eV": 0.77, "hole_barrier_eV": 1.45, "interface_energy_J_per_m2": 2.02, "k_mesh": [4, 4, 1], "largest_force_eV_per_angstrom": 0.044, "relaxation_settled": true, "thickest_mixed_layer_angstrom": 0.0, "contact_atoms": 65, "contact_atoms_over_3.6_angstrom_from_the_semiconductors": 47, "structure_from_the_learned_potential": {"lattice_angstrom": [[-6.157, 4.354, 0.0], [-3.079, -8.707, 0.0], [2.843, 0.285, 35.18]], "species": ["Zn", "Zn", "Zn", "Zn", "Zn", "Zn", "Zn", "Zn", "Zn", "Zn", "Zn", "Zn", "Zn", "Zn", "Zn", "Zn", "Zn", "Zn", "Zn", "Zn", "Zn", "C", "Si", "Si", "C", "C", "Si", "Si", "Si", "C", "C", "Si", "Si", "C", "C", "C", "Si", "C", "Si", "Si", "C", "C", "C", "Si", "Si", "C", "Si", "Si", "C", "C", "Si", "Si", "C", "Si", "C", "Si", "C", "Si", "C", "Si", "C", "Si", "C", "Si", "C", "Si", "C", "Si", "C", "Si", "C", "Si", "C", "Si", "C", "Si", "C", "Si", "C", "Si", "C", "Si", "C", "Si", "C", "Si", "C", "Si", "C", "Si", "C", "Si", "C", "Si", "C", "Si", "C", "Si", "C", "Si", "C", "Si", "C", "Si", "C", "Si", "C", "Si", "C", "Si", "C", "Si", "C", "Si", "C", "Si", "C", "Si", "C", "Si", "C", "Si", "C", "Si", "C", "Si", "C", "Si", "C", "Si", "C", "Si", "C", "Si", "C", "Si", "Si", "C", "C", "Si", "C", "C", "C", "C", "Si", "Si", "Si", "C", "Si", "C", "Si", "Zn", "Zn", "Zn", "Zn", "Zn", "Zn", "Zn", "Zn", "Zn", "Zn", "Zn", "Zn", "Zn", "Zn", "Zn", "Zn", "Zn", "Zn", "Zn", "Zn", "Zn", "Zn", "Zn", "Zn", "Zn", "Zn", "Zn", "Zn", "Zn", "Zn", "Zn", "Zn", "Zn", "Zn", "Zn", "Zn", "Zn", "Zn", "Zn", "Zn", "Zn", "Zn", "Zn", "Zn"], "cartesian_positions_angstrom": [[-5.478, 3.475, -14.905], [-3.95, -0.691, -14.958], [-6.376, -3.856, -14.991], [-1.992, -4.558, -14.72], [-4.45, -5.556, -14.513], [-1.731, -1.986, -14.255], [-1.538, 0.605, -14.5], [-5.843, 0.926, -14.664], [-3.664, 1.94, -13.897], [-8.44, -2.74, -13.774], [-4.084, -3.005, -13.825], [-6.159, -1.508, -13.698], [-3.12, -0.37, -12.574], [-5.975, -4.638, -12.53], [-0.199, -0.526, -12.515], [-3.102, -4.914, -12.413], [-1.787, -2.397, -11.726], [-4.7, -6.809, -11.859], [-4.599, 2.371, -11.51], [-7.403, -1.935, -11.439], [-4.813, -1.9, -11.447], [-1.527, -3.293, -9.98], [-9.208, -4.297, -10.016], [-3.106, 0.034, -10.003], [-1.55, 1.048, -10.031], [-4.634, 1.076, -9.986], [-3.075, -4.302, -9.987], [-6.163, -4.272, -9.987], [-6.154, 0.008, -9.975], [-7.694, -3.245, -9.951], [-4.612, -3.264, -9.958], [-1.531, -2.172, -8.491], [-4.621, -6.539, -8.514], [-6.152, 3.267, -8.497], [-6.157, -5.455, -8.502], [-3.08, -1.098, -8.489], [-4.622, 2.174, -8.477], [-3.088, -5.451, -8.485], [-7.698, -2.17, -8.447], [-4.619, -2.18, -8.45], [-6.155, -1.091, -8.438], [-1.54, -3.258, -6.935], [-4.619, -7.617, -6.948], [-3.079, -8.705, -6.94], [-3.079, 0.004, -6.939], [-4.617, 1.095, -6.926], [-3.081, -4.352, -6.934], [-6.156, -4.357, -6.938], [-7.696, -3.268, -6.917], [-4.619, -3.268, -6.915], [-6.156, 0.009, -6.918], [-4.619, -2.176, -5.385], [-6.155, -5.444, -5.394], [-4.616, 2.178, -5.389], [-6.158, -1.087, -5.383], [-1.541, -2.175, -5.393], [-3.078, -5.444, -5.392], [-4.616, -6.534, -5.399], [-3.08, -1.086, -5.394], [-7.695, -2.178, -5.386], [-6.158, 3.266, -5.395], [-3.079, 0.0, -3.848], [-4.618, -3.265, -3.848], [-6.157, -4.354, -3.848], [-4.618, 1.088, -3.848], [0.0, 0.0, -3.848], [-1.539, -3.265, -3.848], [-3.079, -4.354, -3.848], [-1.539, 1.088, -3.848], [-6.157, 0.0, -3.848], [-7.696, -3.265, -3.848], [-4.618, -6.531, -2.309], [-3.079, -1.088, -2.309], [-4.618, -2.177, -2.309], [-6.157, -5.442, -2.309], [-7.696, -2.177, -2.309], [-6.157, 3.265, -2.309], [-1.539, -2.177, -2.309], [-3.079, -5.442, -2.309], [-4.618, 2.177, -2.309], [-6.157, -1.088, -2.309], [-3.079, -4.354, -0.77], [-1.539, 1.088, -0.77], [-3.079, 0.0, -0.77], [-4.618, -3.265, -0.77], [-6.157, 0.0, -0.77], [-7.696, -3.265, -0.77], [0.0, 0.0, -0.77], [-1.539, -3.265, -0.77], [-6.157, -4.354, -0.77], [-4.618, 1.088, -0.77], [-1.539, -2.177, 0.77], [-3.079, -5.442, 0.77], [-4.618, -6.531, 0.77], [-3.079, -1.088, 0.77], [-4.618, 2.177, 0.77], [-6.157, -1.088, 0.77], [-7.696, -2.177, 0.77], [-6.157, 3.265, 0.77], [-4.618, -2.177, 0.77], [-6.157, -5.442, 0.77], [0.0, 0.0, 2.309], [-1.539, -3.265, 2.309], [-3.079, -4.354, 2.309], [-1.539, 1.088, 2.309], [-6.157, -4.354, 2.309], [-4.618, 1.088, 2.309], [-6.157, 0.0, 2.309], [-7.696, -3.265, 2.309], [-3.079, 0.0, 2.309], [-4.618, -3.265, 2.309], [-7.696, -2.177, 3.848], [-6.157, 3.265, 3.848], [-1.539, -2.177, 3.848], [-3.079, -5.442, 3.848], [-4.618, -2.177, 3.848], [-6.157, -5.442, 3.848], [-4.618, 2.177, 3.848], [-6.157, -1.088, 3.848], [-4.618, -6.531, 3.848], [-3.079, -1.088, 3.848], [-6.158, -0.002, 5.394], [-7.695, -3.266, 5.378], [-0.0, 0.004, 5.383], [-1.542, -3.265, 5.378], [-3.08, -0.001, 5.401], [-4.615, -3.256, 5.404], [-6.154, -4.35, 5.396], [-4.619, 1.083, 5.379], [-3.079, -4.347, 5.388], [-1.541, 1.09, 5.385], [-1.549, -2.174, 6.919], [-3.074, -5.446, 6.918], [-7.701, -2.186, 6.924], [-6.16, 3.254, 6.906], [-4.621, 2.17, 6.921], [-4.609, -6.53, 6.931], [-6.16, -5.454, 6.943], [-6.156, -1.107, 6.951], [-4.61, -2.181, 6.978], [-3.08, -1.081, 6.971], [-1.554, -3.273, 8.416], [-4.622, 1.085, 8.435], [-7.71, -3.281, 8.433], [-6.169, 0.064, 8.435], [-3.08, -8.699, 8.437], [-3.064, -4.339, 8.456], [-4.585, -7.606, 8.452], [-6.182, -4.322, 8.462], [-4.619, -3.314, 8.492], [-3.057, 0.088, 8.49], [-7.816, -1.941, 9.917], [-1.309, -1.946, 9.894], [-4.862, 2.408, 9.943], [-4.343, -6.349, 9.991], [-4.844, -2.448, 10.282], [-3.127, -0.573, 10.876], [-6.119, -0.246, 10.938], [-6.202, -4.784, 10.973], [-2.84, -5.376, 11.933], [-6.376, 2.652, 12.176], [-2.491, -2.865, 12.228], [-6.862, -2.601, 12.309], [-4.358, 1.145, 12.404], [-5.124, -6.562, 12.466], [-3.024, -7.883, 12.764], [-4.598, -1.417, 12.738], [-4.7, -4.002, 13.091], [-7.284, -5.127, 13.289], [-2.181, -0.361, 13.276], [-6.825, -0.01, 13.364], [-7.96, -3.191, 15.154], [-3.769, -6.027, 14.792], [-1.054, 0.203, 15.694], [-1.279, -2.39, 14.897], [-7.674, -0.704, 15.882], [-5.893, -4.597, 15.55], [-3.161, 1.563, 14.904], [-3.346, -1.012, 15.543], [-3.583, -3.573, 15.528], [-5.108, 2.988, 15.811], [-5.414, 0.488, 15.515], [-5.701, -2.086, 14.917], [-7.165, -2.173, 18.408], [-3.096, -5.086, 17.968], [-3.358, -7.572, 18.217], [-6.682, 2.884, 17.835], [-6.959, 0.394, 18.394], [-5.128, -3.597, 18.089], [-5.387, -6.219, 17.464], [-2.593, 0.004, 18.063], [-2.814, -2.511, 17.802], [-7.425, -4.712, 18.23], [-4.617, 1.465, 18.335], [-4.977, -1.081, 17.604]]}, "structure_relaxed_in_r2scan": {"lattice_angstrom": [[-6.157, 4.354, 0.0], [-3.079, -8.707, 0.0], [3.063, 0.227, 35.234]], "species": ["Zn", "Zn", "Zn", "Zn", "Zn", "Zn", "Zn", "Zn", "Zn", "Zn", "Zn", "Zn", "Zn", "Zn", "Zn", "Zn", "Zn", "Zn", "Zn", "Zn", "Zn", "C", "Si", "Si", "C", "C", "Si", "Si", "Si", "C", "C", "Si", "Si", "C", "C", "C", "Si", "C", "Si", "Si", "C", "C", "C", "Si", "Si", "C", "Si", "Si", "C", "C", "Si", "Si", "C", "Si", "C", "Si", "C", "Si", "C", "Si", "C", "Si", "C", "Si", "C", "Si", "C", "Si", "C", "Si", "C", "Si", "C", "Si", "C", "Si", "C", "Si", "C", "Si", "C", "Si", "C", "Si", "C", "Si", "C", "Si", "C", "Si", "C", "Si", "C", "Si", "C", "Si", "C", "Si", "C", "Si", "C", "Si", "C", "Si", "C", "Si", "C", "Si", "C", "Si", "C", "Si", "C", "Si", "C", "Si", "C", "Si", "C", "Si", "C", "Si", "C", "Si", "C", "Si", "C", "Si", "C", "Si", "C", "Si", "C", "Si", "C", "Si", "Si", "C", "C", "Si", "C", "C", "C", "C", "Si", "Si", "Si", "C", "Si", "C", "Si", "Zn", "Zn", "Zn", "Zn", "Zn", "Zn", "Zn", "Zn", "Zn", "Zn", "Zn", "Zn", "Zn", "Zn", "Zn", "Zn", "Zn", "Zn", "Zn", "Zn", "Zn", "Zn", "Zn", "Zn", "Zn", "Zn", "Zn", "Zn", "Zn", "Zn", "Zn", "Zn", "Zn", "Zn", "Zn", "Zn", "Zn", "Zn", "Zn", "Zn", "Zn", "Zn", "Zn", "Zn"], "cartesian_positions_angstrom": [[-5.537, 3.489, -15.063], [-4.03, -0.614, -14.942], [-6.457, -3.783, -15.003], [-2.108, -4.524, -14.761], [-4.564, -5.509, -14.533], [-1.805, -1.943, -14.258], [-1.606, 0.644, -14.485], [-5.956, 0.95, -14.805], [-3.795, 1.95, -13.881], [-8.515, -2.697, -13.87], [-4.196, -2.962, -13.805], [-6.258, -1.434, -13.651], [-3.145, -0.401, -12.528], [-5.956, -4.669, -12.482], [-0.045, -0.479, -12.556], [-3.134, -4.849, -12.406], [-1.614, -2.283, -11.678], [-4.616, -6.829, -11.859], [-4.538, 2.36, -11.479], [-7.518, -1.951, -11.456], [-4.923, -1.928, -11.45], [-1.504, -3.297, -9.988], [-9.193, -4.301, -10.004], [-3.087, 0.025, -9.998], [-1.53, 1.04, -10.024], [-4.614, 1.067, -9.975], [-3.063, -4.297, -9.996], [-6.145, -4.275, -9.972], [-6.135, 0.0, -9.968], [-7.679, -3.253, -9.945], [-4.6, -3.261, -9.954], [-1.515, -2.181, -8.484], [-4.607, -6.538, -8.506], [-6.14, 3.261, -8.492], [-6.146, -5.46, -8.494], [-3.065, -1.107, -8.486], [-4.612, 2.168, -8.468], [-3.076, -5.45, -8.489], [-7.688, -2.172, -8.441], [-4.607, -2.184, -8.443], [-6.143, -1.098, -8.433], [-1.533, -3.264, -6.932], [-4.609, -7.619, -6.945], [-3.07, -8.706, -6.938], [-3.068, 0.0, -6.938], [-4.607, 1.088, -6.921], [-3.074, -4.355, -6.935], [-6.148, -4.357, -6.933], [-7.689, -3.27, -6.913], [-4.611, -3.271, -6.91], [-6.149, 0.006, -6.915], [-4.614, -2.178, -5.382], [-6.153, -5.446, -5.392], [-4.613, 2.176, -5.387], [-6.153, -1.089, -5.381], [-1.537, -2.178, -5.391], [-3.073, -5.445, -5.393], [-4.613, -6.534, -5.396], [-3.075, -1.088, -5.394], [-7.691, -2.179, -5.382], [-6.155, 3.264, -5.395], [-3.079, 0.0, -3.848], [-4.618, -3.265, -3.848], [-6.157, -4.354, -3.848], [-4.618, 1.088, -3.848], [0.0, 0.0, -3.848], [-1.539, -3.265, -3.848], [-3.079, -4.354, -3.848], [-1.539, 1.088, -3.848], [-6.157, 0.0, -3.848], [-7.696, -3.265, -3.848], [-4.618, -6.531, -2.309], [-3.079, -1.088, -2.309], [-4.618, -2.177, -2.309], [-6.157, -5.442, -2.309], [-7.696, -2.177, -2.309], [-6.157, 3.265, -2.309], [-1.539, -2.177, -2.309], [-3.079, -5.442, -2.309], [-4.618, 2.177, -2.309], [-6.157, -1.088, -2.309], [-3.079, -4.354, -0.77], [-1.539, 1.088, -0.77], [-3.079, 0.0, -0.77], [-4.618, -3.265, -0.77], [-6.157, 0.0, -0.77], [-7.696, -3.265, -0.77], [0.0, 0.0, -0.77], [-1.539, -3.265, -0.77], [-6.157, -4.354, -0.77], [-4.618, 1.088, -0.77], [-1.539, -2.177, 0.77], [-3.079, -5.442, 0.77], [-4.618, -6.531, 0.77], [-3.079, -1.088, 0.77], [-4.618, 2.177, 0.77], [-6.157, -1.088, 0.77], [-7.696, -2.177, 0.77], [-6.157, 3.265, 0.77], [-4.618, -2.177, 0.77], [-6.157, -5.442, 0.77], [0.0, 0.0, 2.309], [-1.539, -3.265, 2.309], [-3.079, -4.354, 2.309], [-1.539, 1.088, 2.309], [-6.157, -4.354, 2.309], [-4.618, 1.088, 2.309], [-6.157, 0.0, 2.309], [-7.696, -3.265, 2.309], [-3.079, 0.0, 2.309], [-4.618, -3.265, 2.309], [-7.696, -2.177, 3.848], [-6.157, 3.265, 3.848], [-1.539, -2.177, 3.848], [-3.079, -5.442, 3.848], [-4.618, -2.177, 3.848], [-6.157, -5.442, 3.848], [-4.618, 2.177, 3.848], [-6.157, -1.088, 3.848], [-4.618, -6.531, 3.848], [-3.079, -1.088, 3.848], [-6.16, -0.001, 5.394], [-7.699, -3.268, 5.378], [-0.005, 0.004, 5.379], [-1.544, -3.265, 5.377], [-3.085, 0.002, 5.4], [-4.619, -3.256, 5.405], [-6.157, -4.351, 5.397], [-4.622, 1.085, 5.378], [-3.083, -4.346, 5.385], [-1.545, 1.089, 5.385], [-1.56, -2.171, 6.912], [-3.083, -5.443, 6.916], [-7.711, -2.186, 6.918], [-6.168, 3.254, 6.902], [-4.628, 2.172, 6.914], [-4.613, -6.531, 6.929], [-6.164, -5.455, 6.946], [-6.166, -1.105, 6.952], [-4.618, -2.174, 6.972], [-3.088, -1.072, 6.974], [-1.568, -3.268, 8.41], [-4.638, 1.09, 8.431], [-7.719, -3.283, 8.429], [-6.184, 0.065, 8.438], [-3.088, -8.696, 8.428], [-3.079, -4.326, 8.443], [-4.593, -7.607, 8.46], [-6.187, -4.321, 8.465], [-4.628, -3.299, 8.497], [-3.071, 0.101, 8.494], [-7.812, -1.934, 9.896], [-1.42, -1.964, 9.904], [-4.991, 2.408, 9.92], [-4.308, -6.324, 9.978], [-4.853, -2.391, 10.274], [-3.132, -0.491, 10.908], [-6.183, -0.25, 10.934], [-6.204, -4.798, 10.922], [-2.818, -5.308, 11.887], [-6.357, 2.876, 12.045], [-2.458, -2.809, 12.342], [-6.852, -2.6, 12.252], [-4.439, 1.22, 12.35], [-5.132, -6.541, 12.458], [-3.021, -7.791, 12.9], [-4.612, -1.351, 12.793], [-4.715, -3.97, 13.088], [-7.261, -5.081, 13.292], [-2.151, -0.364, 13.292], [-6.873, -0.065, 13.404], [-7.93, -3.274, 15.21], [-3.77, -6.112, 14.833], [-1.035, 0.098, 15.708], [-1.245, -2.458, 14.914], [-7.637, -0.834, 15.964], [-5.854, -4.684, 15.546], [-3.129, 1.518, 14.898], [-3.344, -1.106, 15.468], [-3.529, -3.689, 15.531], [-5.105, 2.884, 15.797], [-5.374, 0.409, 15.465], [-5.696, -2.172, 14.945], [-7.118, -2.193, 18.477], [-3.042, -5.103, 18.107], [-3.264, -7.602, 18.053], [-6.609, 2.876, 17.943], [-6.917, 0.422, 18.468], [-5.041, -3.56, 18.068], [-5.329, -6.235, 17.482], [-2.512, -0.014, 18.047], [-2.73, -2.518, 17.638], [-7.34, -4.713, 18.17], [-4.551, 1.448, 18.349], [-4.921, -1.056, 17.636]]}}, {"contact_face": "(10-10)", "contact_strains_percent": [6.4, 0.1], "area_angstrom2": 67.0, "formula": "C60Si60Zn60", "electron_barrier_eV": 0.79, "hole_barrier_eV": 1.43, "interface_energy_J_per_m2": 2.01, "rough_electron_barriers_at_the_semiconductors_upper_and_lower_faces_from_the_field_in_its_middle_eV": [0.84, 0.74], "k_mesh": [4, 4, 1], "largest_force_eV_per_angstrom": 0.076, "relaxation_settled": true, "thickest_mixed_layer_angstrom": 0.0, "contact_atoms": 60, "contact_atoms_over_3.6_angstrom_from_the_semiconductors": 40, "structure_from_the_learned_potential": {"lattice_angstrom": [[-6.157, 4.354, 0.0], [-3.079, -8.707, 0.0], [-1.387, -1.519, 32.028]], "species": ["Zn", "Zn", "Zn", "Zn", "Zn", "Zn", "Zn", "Zn", "Zn", "Zn", "Zn", "Zn", "Zn", "Zn", "Zn", "Zn", "Zn", "Zn", "Zn", "Zn", "Si", "C", "Si", "Si", "Si", "Si", "C", "C", "C", "C", "C", "Si", "C", "Si", "C", "Si", "C", "C", "Si", "Si", "Si", "C", "Si", "C", "Si", "C", "Si", "C", "Si", "C", "Si", "C", "Si", "C", "Si", "C", "Si", "C", "Si", "C", "Si", "C", "Si", "C", "Si", "C", "Si", "C", "Si", "C", "Si", "C", "Si", "C", "Si", "C", "Si", "C", "Si", "C", "Si", "C", "Si", "C", "Si", "C", "Si", "C", "Si", "C", "Si", "C", "Si", "C", "Si", "C", "Si", "C", "Si", "C", "Si", "C", "Si", "C", "Si", "C", "Si", "C", "Si", "C", "Si", "C", "Si", "C", "Si", "C", "Si", "C", "Si", "C", "Si", "Si", "C", "Si", "C", "Si", "C", "C", "Si", "C", "C", "C", "C", "C", "Si", "Si", "Si", "Si", "C", "Si", "Zn", "Zn", "Zn", "Zn", "Zn", "Zn", "Zn", "Zn", "Zn", "Zn", "Zn", "Zn", "Zn", "Zn", "Zn", "Zn", "Zn", "Zn", "Zn", "Zn", "Zn", "Zn", "Zn", "Zn", "Zn", "Zn", "Zn", "Zn", "Zn", "Zn", "Zn", "Zn", "Zn", "Zn", "Zn", "Zn", "Zn", "Zn", "Zn", "Zn"], "cartesian_positions_angstrom": [[-3.11, -7.167, -12.986], [-3.135, -2.662, -12.799], [-2.878, 2.378, -12.806], [-6.252, 1.351, -13.039], [-5.993, -3.584, -12.857], [-5.171, -0.953, -12.552], [-1.917, -0.328, -12.502], [-7.81, -0.66, -12.947], [-3.967, -4.964, -11.969], [-5.194, 3.643, -12.428], [-4.764, -7.155, -10.815], [-1.298, -2.368, -10.954], [-4.753, -2.765, -10.799], [-7.54, -2.486, -11.022], [-4.564, 1.644, -10.996], [-6.255, -4.767, -10.377], [-3.242, -0.404, -10.294], [-6.083, -0.081, -10.13], [-2.75, -4.121, -9.888], [-2.914, -8.554, -9.966], [-4.588, -6.467, -8.466], [-6.166, -5.473, -8.478], [-4.625, 2.202, -8.45], [-4.618, -2.135, -8.425], [-7.715, -2.122, -8.449], [-1.555, -2.117, -8.409], [-6.165, -1.114, -8.417], [-3.09, -1.1, -8.42], [-3.064, -5.419, -8.405], [-6.155, 3.242, -8.429], [-4.624, 1.078, -6.941], [-6.162, -4.36, -6.968], [-7.699, -3.277, -6.949], [-6.161, -0.004, -6.929], [-4.623, -3.282, -6.933], [-3.076, 0.015, -6.947], [-4.61, -7.614, -6.949], [-1.537, -3.267, -6.918], [-3.076, -4.349, -6.906], [-3.079, -8.709, -6.929], [-4.62, -2.175, -5.391], [-6.16, -5.44, -5.401], [-4.619, 2.18, -5.393], [-6.159, -1.089, -5.384], [-1.538, -2.167, -5.381], [-3.076, -5.444, -5.375], [-4.618, -6.527, -5.393], [-3.079, -1.081, -5.393], [-7.694, -2.179, -5.393], [-6.157, 3.27, -5.382], [-3.079, 0.0, -3.848], [-4.618, -3.265, -3.848], [-6.157, -4.354, -3.848], [-4.618, 1.088, -3.848], [0.0, 0.0, -3.848], [-1.539, -3.265, -3.848], [-3.079, -4.354, -3.848], [-1.539, 1.088, -3.848], [-6.157, 0.0, -3.848], [-7.696, -3.265, -3.848], [-4.618, -6.531, -2.309], [-3.079, -1.088, -2.309], [-4.618, -2.177, -2.309], [-6.157, -5.442, -2.309], [-7.696, -2.177, -2.309], [-6.157, 3.265, -2.309], [-1.539, -2.177, -2.309], [-3.079, -5.442, -2.309], [-4.618, 2.177, -2.309], [-6.157, -1.088, -2.309], [-3.079, -4.354, -0.77], [-1.539, 1.088, -0.77], [-3.079, 0.0, -0.77], [-4.618, -3.265, -0.77], [-6.157, 0.0, -0.77], [-7.696, -3.265, -0.77], [0.0, 0.0, -0.77], [-1.539, -3.265, -0.77], [-6.157, -4.354, -0.77], [-4.618, 1.088, -0.77], [-1.539, -2.177, 0.77], [-3.079, -5.442, 0.77], [-4.618, -6.531, 0.77], [-3.079, -1.088, 0.77], [-4.618, 2.177, 0.77], [-6.157, -1.088, 0.77], [-7.696, -2.177, 0.77], [-6.157, 3.265, 0.77], [-4.618, -2.177, 0.77], [-6.157, -5.442, 0.77], [0.0, 0.0, 2.309], [-1.539, -3.265, 2.309], [-3.079, -4.354, 2.309], [-1.539, 1.088, 2.309], [-6.157, -4.354, 2.309], [-4.618, 1.088, 2.309], [-6.157, 0.0, 2.309], [-7.696, -3.265, 2.309], [-3.079, 0.0, 2.309], [-4.618, -3.265, 2.309], [-7.696, -2.177, 3.848], [-6.157, 3.265, 3.848], [-1.539, -2.177, 3.848], [-3.079, -5.442, 3.848], [-4.618, -2.177, 3.848], [-6.157, -5.442, 3.848], [-4.618, 2.177, 3.848], [-6.157, -1.088, 3.848], [-4.618, -6.531, 3.848], [-3.079, -1.088, 3.848], [-6.157, 0.001, 5.396], [-7.694, -3.263, 5.388], [0.003, 0.002, 5.391], [-1.539, -3.267, 5.376], [-3.08, 0.006, 5.39], [-4.616, -3.258, 5.39], [-6.156, -4.349, 5.391], [-4.62, 1.092, 5.395], [-3.078, -4.351, 5.386], [-1.537, 1.086, 5.378], [-4.618, -6.527, 6.915], [-1.544, -2.177, 6.915], [-3.073, -5.459, 6.922], [-7.692, -2.183, 6.949], [-6.159, -5.457, 6.929], [-4.616, -2.167, 6.945], [-6.164, 3.257, 6.94], [-6.16, -1.095, 6.953], [-4.62, 2.18, 6.956], [-3.075, -1.085, 6.941], [-7.691, -3.307, 8.427], [-1.547, -3.284, 8.407], [-4.618, -3.301, 8.406], [-4.611, -7.588, 8.429], [-3.085, -4.319, 8.412], [-6.15, -4.329, 8.438], [-3.098, -8.649, 8.435], [-6.159, 0.054, 8.452], [-4.617, 1.07, 8.452], [-3.056, 0.067, 8.45], [-1.679, -1.988, 9.909], [-4.488, -6.321, 9.986], [-7.627, -2.579, 10.301], [-4.617, -2.54, 10.226], [-4.684, 1.771, 10.346], [-6.343, -4.882, 10.941], [-3.33, -0.471, 10.94], [-6.059, 3.867, 10.85], [-6.099, -0.598, 10.883], [-2.618, -4.722, 10.856], [-2.69, 1.669, 12.315], [-6.735, 1.514, 12.196], [-5.777, -2.715, 12.484], [-2.984, -7.286, 12.486], [-3.109, -2.742, 12.557], [-4.393, -4.969, 12.683], [-4.743, 0.129, 12.974], [-7.913, -5.471, 12.963], [-1.641, -0.608, 12.859], [-7.518, -0.869, 13.072], [-3.274, -6.074, 14.781], [-4.418, -3.474, 14.789], [-3.207, -8.722, 14.843], [-5.203, -0.969, 15.217], [-5.727, 1.764, 14.914], [-1.594, -4.184, 15.403], [-2.436, -1.796, 14.982], [-7.1, -2.995, 14.645], [-2.967, 0.673, 14.798], [-6.018, -5.493, 14.733], [-3.693, -4.917, 16.983], [-4.675, -2.432, 17.335], [-4.218, -7.452, 16.798], [-5.826, 0.506, 17.249], [-5.918, 3.436, 17.179], [-1.949, -2.554, 17.39], [-3.261, -0.38, 17.162], [-7.376, -1.816, 17.044], [-6.784, -6.624, 16.979], [-6.457, -4.153, 16.921]]}, "structure_relaxed_in_r2scan": {"lattice_angstrom": [[-6.157, 4.354, 0.0], [-3.079, -8.707, 0.0], [-1.018, -1.609, 31.833]], "species": ["Zn", "Zn", "Zn", "Zn", "Zn", "Zn", "Zn", "Zn", "Zn", "Zn", "Zn", "Zn", "Zn", "Zn", "Zn", "Zn", "Zn", "Zn", "Zn", "Zn", "Si", "C", "Si", "Si", "Si", "Si", "C", "C", "C", "C", "C", "Si", "C", "Si", "C", "Si", "C", "C", "Si", "Si", "Si", "C", "Si", "C", "Si", "C", "Si", "C", "Si", "C", "Si", "C", "Si", "C", "Si", "C", "Si", "C", "Si", "C", "Si", "C", "Si", "C", "Si", "C", "Si", "C", "Si", "C", "Si", "C", "Si", "C", "Si", "C", "Si", "C", "Si", "C", "Si", "C", "Si", "C", "Si", "C", "Si", "C", "Si", "C", "Si", "C", "Si", "C", "Si", "C", "Si", "C", "Si", "C", "Si", "C", "Si", "C", "Si", "C", "Si", "C", "Si", "C", "Si", "C", "Si", "C", "Si", "C", "Si", "C", "Si", "C", "Si", "Si", "C", "Si", "C", "Si", "C", "C", "Si", "C", "C", "C", "C", "C", "Si", "Si", "Si", "Si", "C", "Si", "Zn", "Zn", "Zn", "Zn", "Zn", "Zn", "Zn", "Zn", "Zn", "Zn", "Zn", "Zn", "Zn", "Zn", "Zn", "Zn", "Zn", "Zn", "Zn", "Zn", "Zn", "Zn", "Zn", "Zn", "Zn", "Zn", "Zn", "Zn", "Zn", "Zn", "Zn", "Zn", "Zn", "Zn", "Zn", "Zn", "Zn", "Zn", "Zn", "Zn"], "cartesian_positions_angstrom": [[-3.07, -7.21, -12.841], [-2.958, -2.621, -12.617], [-2.9, 2.309, -12.742], [-6.153, 1.187, -12.787], [-6.196, -3.671, -12.9], [-5.221, -1.195, -12.622], [-1.827, -0.334, -12.454], [-7.827, -0.684, -12.75], [-4.054, -4.932, -12.102], [-5.234, 3.538, -12.388], [-4.798, -7.171, -10.761], [-1.157, -2.358, -10.803], [-4.769, -2.813, -10.78], [-7.445, -2.553, -10.944], [-4.493, 1.608, -10.844], [-6.247, -4.797, -10.359], [-3.218, -0.526, -10.338], [-6.035, -0.259, -10.276], [-2.754, -4.134, -9.936], [-2.906, -8.552, -9.97], [-4.582, -6.454, -8.454], [-6.15, -5.468, -8.444], [-4.605, 2.213, -8.432], [-4.615, -2.146, -8.423], [-7.706, -2.114, -8.442], [-1.556, -2.104, -8.384], [-6.155, -1.113, -8.439], [-3.092, -1.112, -8.41], [-3.052, -5.413, -8.418], [-6.146, 3.241, -8.428], [-4.621, 1.077, -6.937], [-6.157, -4.354, -6.947], [-7.697, -3.274, -6.946], [-6.155, -0.001, -6.937], [-4.62, -3.282, -6.925], [-3.075, 0.015, -6.942], [-4.605, -7.615, -6.949], [-1.531, -3.27, -6.917], [-3.074, -4.347, -6.908], [-3.077, -8.704, -6.921], [-4.618, -2.172, -5.39], [-6.159, -5.442, -5.394], [-4.618, 2.18, -5.39], [-6.157, -1.088, -5.389], [-1.537, -2.167, -5.379], [-3.076, -5.443, -5.377], [-4.617, -6.527, -5.393], [-3.076, -1.081, -5.391], [-7.694, -2.175, -5.391], [-6.155, 3.268, -5.382], [-3.079, 0.0, -3.848], [-4.618, -3.265, -3.848], [-6.157, -4.354, -3.848], [-4.618, 1.088, -3.848], [0.0, 0.0, -3.848], [-1.539, -3.265, -3.848], [-3.079, -4.354, -3.848], [-1.539, 1.088, -3.848], [-6.157, 0.0, -3.848], [-7.696, -3.265, -3.848], [-4.618, -6.531, -2.309], [-3.079, -1.088, -2.309], [-4.618, -2.177, -2.309], [-6.157, -5.442, -2.309], [-7.696, -2.177, -2.309], [-6.157, 3.265, -2.309], [-1.539, -2.177, -2.309], [-3.079, -5.442, -2.309], [-4.618, 2.177, -2.309], [-6.157, -1.088, -2.309], [-3.079, -4.354, -0.77], [-1.539, 1.088, -0.77], [-3.079, 0.0, -0.77], [-4.618, -3.265, -0.77], [-6.157, 0.0, -0.77], [-7.696, -3.265, -0.77], [0.0, 0.0, -0.77], [-1.539, -3.265, -0.77], [-6.157, -4.354, -0.77], [-4.618, 1.088, -0.77], [-1.539, -2.177, 0.77], [-3.079, -5.442, 0.77], [-4.618, -6.531, 0.77], [-3.079, -1.088, 0.77], [-4.618, 2.177, 0.77], [-6.157, -1.088, 0.77], [-7.696, -2.177, 0.77], [-6.157, 3.265, 0.77], [-4.618, -2.177, 0.77], [-6.157, -5.442, 0.77], [0.0, 0.0, 2.309], [-1.539, -3.265, 2.309], [-3.079, -4.354, 2.309], [-1.539, 1.088, 2.309], [-6.157, -4.354, 2.309], [-4.618, 1.088, 2.309], [-6.157, 0.0, 2.309], [-7.696, -3.265, 2.309], [-3.079, 0.0, 2.309], [-4.618, -3.265, 2.309], [-7.696, -2.177, 3.848], [-6.157, 3.265, 3.848], [-1.539, -2.177, 3.848], [-3.079, -5.442, 3.848], [-4.618, -2.177, 3.848], [-6.157, -5.442, 3.848], [-4.618, 2.177, 3.848], [-6.157, -1.088, 3.848], [-4.618, -6.531, 3.848], [-3.079, -1.088, 3.848], [-6.163, 0.004, 5.399], [-7.702, -3.262, 5.387], [-0.007, 0.006, 5.386], [-1.544, -3.261, 5.385], [-3.087, 0.008, 5.393], [-4.622, -3.255, 5.39], [-6.163, -4.345, 5.391], [-4.627, 1.093, 5.392], [-3.082, -4.344, 5.381], [-1.546, 1.09, 5.378], [-4.634, -6.517, 6.908], [-1.556, -2.166, 6.924], [-3.081, -5.456, 6.912], [-7.7, -2.177, 6.94], [-6.173, -5.448, 6.926], [-4.629, -2.161, 6.942], [-6.178, 3.266, 6.935], [-6.171, -1.088, 6.957], [-4.634, 2.19, 6.939], [-3.086, -1.077, 6.953], [-7.71, -3.292, 8.433], [-1.563, -3.281, 8.43], [-4.638, -3.307, 8.397], [-4.632, -7.572, 8.427], [-3.105, -4.304, 8.383], [-6.174, -4.328, 8.444], [-3.12, -8.625, 8.413], [-6.166, 0.055, 8.472], [-4.64, 1.09, 8.435], [-3.082, 0.095, 8.454], [-1.664, -2.04, 10.004], [-4.478, -6.328, 10.008], [-7.676, -2.548, 10.325], [-4.686, -2.606, 10.246], [-4.69, 1.732, 10.354], [-6.388, -4.877, 10.917], [-3.371, -0.495, 10.86], [-6.021, 3.861, 10.742], [-6.09, -0.597, 10.872], [-2.604, -4.647, 10.768], [-2.69, 1.627, 12.28], [-6.88, 1.197, 12.678], [-5.685, -2.67, 12.584], [-3.147, -7.371, 12.356], [-3.155, -2.713, 12.443], [-4.406, -4.964, 12.561], [-4.626, 0.02, 12.939], [-8.088, -5.81, 12.732], [-1.589, -0.709, 12.743], [-7.725, -1.158, 12.881], [-3.527, -6.246, 14.64], [-4.411, -3.65, 14.79], [-2.931, -8.848, 14.682], [-4.927, -1.136, 15.166], [-5.33, 1.568, 14.926], [-1.466, -4.418, 15.156], [-2.218, -1.979, 14.888], [-7.105, -2.82, 14.693], [-2.608, 0.639, 14.768], [-6.294, -5.44, 14.452], [-3.54, -5.102, 16.879], [-4.423, -2.605, 17.241], [-3.882, -7.604, 16.794], [-5.577, 0.351, 17.21], [-5.981, 3.079, 16.989], [-1.838, -3.013, 17.253], [-2.924, -0.561, 17.071], [-7.11, -1.811, 16.998], [-6.562, -6.727, 16.858], [-6.352, -4.208, 16.758]]}}], "notes_on_the_results": {"notes": ["the learned potential has this contact's own cell up to 12% from r²SCAN's, so its choice of cells, and the strain energy that the interface energy rests on, are less sure"]}, "run_times": ["structure search with the learned potential PET-MAD, 2 runs (180 to 195 atoms): 1,212 to 1,365 s each on 16 vCPUs (AMD EPYC).", "r²SCAN relaxation in our DFT code, 2 runs (180 to 195 atoms): 488 to 534 s each on 16 vCPUs (Intel Xeon).", "r²SCAN single point in our DFT code (195 atoms): 1,959 s on 16 vCPUs (Intel Xeon).", "r²SCAN single point in our DFT code (180 atoms): 197 s on 16 vCPUs (AMD EPYC)."]}